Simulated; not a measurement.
{"formula": "Ta2CoB2", "space_group": "P4/mbm", "property": "relaxed structure and formation energy", "method": {"name": "r²SCAN", "program": "dft", "known_error": "On magnetic metals in our tests, it missed measured formation enthalpies by 0.08 eV per atom and volumes by 2% on average. Its competing phases and elements may have used any of our builds. Put on one zero, their energies agreed within 0.13 meV per atom in nine of ten, but about one magnetic run in fifty ended in another state."}, "notes": ["A learned potential took the relaxation's first steps, and DFT finished it. No distortion of lower symmetry was looked for, except any that an order of spins or orbitals brings, so the crystal may be unstable against one.", "The values with spin–orbit coupling rest on a further run, with no atom moved and the spins started along c. All the others leave it out.", "The hull is built from a list of measured and predicted phases of these elements, in the same method. Most of those were relaxed by a learned potential and then loosely by DFT, which in a few left the potential's cell as it was.", "In our tests the cohesive energies of 22 transition metals missed by 0.4 eV per atom on average, and a compound carries its elements' errors in proportion.", "The states at the Fermi level are averaged over about 0.1 eV.", "The formation energy is relative to bcc Ta, ferromagnetic fcc Co (lower in r²SCAN than its usual form) and α-rhombohedral B.", "r²SCAN puts the magnetic metals Cr, Fe and Co too low in energy beside many of their compounds, so one that has been made can seem unstable, most of all where that element is among its competing phases. In our tests, the formation energies of CoSb, Co₂P, Zr₂Co, HfCo₂, FeGe, FeSi and Cr₃Si lay about 0.1 to 0.2 eV per atom above measured ones, but those of Pt's alloys with Cr or Fe (CrPt₃, FePt, FePt₃ and Fe₃Pt) lay about as far below.", "r²SCAN can give a metal moments that are too large, or that the real one lacks, and can choose the wrong order."], "caution": "Some of these results are doubtful; see the notes after them.", "structure": {"cell": {"a": 5.815, "c": 3.302}, "sites": [["Ta", "4g", 0.1813, 0.6813, 0], ["Co", "2b", 0, 0, 0.5], ["B", "4h", 0.3908, 0.8908, 0.5]], "relaxed_in": "r²SCAN", "before_relaxation": {"source": "a calculated one from the Alexandria database", "space_group": "P4/mbm", "cell": {"a": 5.764, "c": 3.383}, "sites": [["Ta", "4g", 0.1804, 0.6804, 0], ["Co", "2b", 0, 0, 0.5], ["B", "4h", 0.3878, 0.8878, 0.5]]}}, "values": {"formation_energy_eV_per_atom": -0.705, "energy_above_hull_meV_per_atom": 18, "cohesive_energy_eV_per_atom": 7.31, "band_gap_eV": 0.0, "states_at_fermi_level_per_eV_per_atom": 0.31, "unenhanced_sommerfeld_coefficient_mJ_per_K2_per_mol_of_atoms": 0.74, "density_g_per_cm3": 13.16, "volume_Å3_per_atom": 11.17, "magnetic_order": "antiferromagnetic", "kind_of_order_is_decided_in_this_method": false, "net_moment_μB_per_formula_unit": 0.0, "formation_energy_with_spin_orbit_eV_per_atom": -0.706, "band_gap_with_spin_orbit_eV": 0.0, "states_at_fermi_level_with_spin_orbit_per_eV_per_atom": 0.3, "dimensions_of_bonding": 3, "is_polar": false, "nearest_neighbours_Å": {"B–B": 1.8, "Co–B": 2.36, "Ta–B": 2.39}, "neighbours": {"Ta": "6 B (2 at 2.39 and 4 at 2.40 Å), 4 Co at 2.70 Å and 7 Ta (1 at 2.98, 4 at 3.02 and 2 at 3.30 Å)", "Co": "4 B at 2.36 Å and 8 Ta at 2.70 Å", "B": "1 B at 1.80 Å, 2 Co at 2.36 Å and 6 Ta (2 at 2.39 and 4 at 2.40 Å)"}, "shortest_distances_of_other_pairs_Å": {"Co–Co": 3.3}, "lowest_mixture_of_other_formulas": [{"formula": "TaCoB", "space_group": "P-62m", "share_of_atoms": 0.6, "formation_energy_eV_per_atom": -0.614, "structure_is_by_analogy": true}, {"formula": "TaB", "space_group": "Cmcm", "share_of_atoms": 0.4, "formation_energy_eV_per_atom": -0.884, "structure_is_from": "the Materials Project"}], "energy_above_that_mixture_meV_per_atom": 18}, "notes_on_the_results": {"notes": ["Another structure of this formula, one from Alexandria in space group Immm, lies 12 meV per atom above the crystal.", "The magnetic order is undecided, since the lowest states are too close to rank with confidence."]}, "run_times": {"relaxation_and_ground_state": ["The learned potential PET-OMat, first guess at the structure, which DFT may not use (10 atoms): 11 s on 4 vCPUs (AMD EPYC).", "r²SCAN single point, 7 runs (10 atoms): from 12 s (80 k-points, spin-polarised) to 58 s (720 k-points, spin-polarised) on 4 vCPUs (Intel Xeon), summing to 2.7 min.", "r²SCAN single point, 10 runs (spin-polarised): from 7 s (20 atoms, 192 k-points, light settings) to 34 s (40 atoms, 108 k-points, light settings) on 16 vCPUs, summing to 3.5 min.", "r²SCAN relaxation, 4 runs (spin-polarised): from 12 s (20 atoms, 192 k-points, 5 steps) to 27 s (20 atoms, 360 k-points, 4 steps) on 16 vCPUs, summing to 82 s.", "r²SCAN single point with band energies (20 atoms, 360 k-points, bands at 113 k-points, spin-polarised): 34 s on 16 vCPUs (Intel Xeon).", "r²SCAN single point with density of states (20 atoms, 5×5×5 k-mesh, 10×10×10 k-mesh for the density of states, spin-polarised): 24 s on 16 vCPUs (Intel Xeon).", "r²SCAN+SOC single point with density of states (20 atoms, 5×5×5 k-mesh, 10×10×10 k-mesh for the density of states): 98 s on 16 vCPUs (Intel Xeon).", "Together these used 2.2 vCPU-hours."]}}